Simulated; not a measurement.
{"formula": "Ni4Pd", "space_group": "Immm", "property": "electric field gradients and quadrupole couplings", "method": {"name": "r²SCAN", "program": "our DFT code", "known_error": "In our tests on 74 crystals, none a known magnet or with a U, 83 quadrupole couplings lay typically 10% from the measured ones, but small ones can be far off, and in four salts with nearly degenerate d orbitals Fe's Mössbauer splittings were mostly 1.6 to 3 times too large."}, "notes": ["The gradients are for atoms at rest. Vzz is the tensor's principal value of largest size. A coupling is the size of eQVzz/h, for the isotope's tabulated quadrupole moment Q (Stone, IAEA, INDC(NDS)-0833, 2021). A site's number counts its element's sites in the structure's order.", "The gradient at Pd is what is left of large parts that cancel. In our repeats of gradients over 0.3 × 10²¹ V/m² that passed our other checks, our DFT code's and VASP's sizes differed by over a quarter at 3 of 36 sites of Pd and 12 of 55 of Pt.", "The gradients are those of the magnetic state, whose order, uneven filling of the orbitals or slight distortion can give a site a gradient or an asymmetry that the structure's symmetry forbids. Where it makes a site's atoms differ, the largest is given. An NQR line leaves out the hyperfine field of that order, which would split it.", "The remaining notes are on the crystal's structure and ground state.", "r²SCAN can give a metal moments that are too large, or that the real one lacks, and can choose the wrong order."], "caution": "Some of these results are doubtful; see the notes after them.", "values": {"sites": {"Ni1": {"Vzz_1e21_V_per_m2": -0.59, "asymmetry": 0.55, "Vzz_axis": "along b", "isotope": "61Ni", "quadrupole_coupling_size_MHz": 2.3, "highest_NQR_line_MHz": 1.21}, "Ni2": {"Vzz_1e21_V_per_m2": 0.55, "asymmetry": 0.66, "Vzz_axis": "along c (towards a neighbouring Ni)", "isotope": "61Ni", "quadrupole_coupling_size_MHz": 2.15, "highest_NQR_line_MHz": 1.15}, "Pd": {"Vzz_1e21_V_per_m2": -1.95, "asymmetry": 0.87, "isotope": "105Pd", "quadrupole_coupling_size_MHz": 31.1, "highest_NQR_line_MHz": 8.42}}}, "structure": {"cell": {"a": 2.568, "b": 3.489, "c": 12.851}, "sites": [["Ni", "4i", 0, 0, 0.2026], ["Ni", "4i", 0, 0, 0.3904], ["Pd", "2a", 0, 0, 0]], "relaxed_in": "r²SCAN", "starting_structure": "a calculated one from the Alexandria database"}, "ground_state": {"method": "r²SCAN", "program": "our DFT code", "energy_above_hull_meV_per_atom": 42, "magnetic_order": "ferromagnetic"}, "notes_on_the_results": {"notes": ["By Löwdin's projections, Ni1's d orbitals hold 8.78 electrons, and dxy + dx²−y² − (dxz + dyz)/2 − dz² is −0.01, with z along the axis of Vzz; Ni2's d orbitals hold 8.78 electrons, and dxy + dx²−y² − (dxz + dyz)/2 − dz² is +0.01, with z along the axis of Vzz. These counts move charge from anions to cations, so they compare only between sites with like neighbours, and to about 0.03 electron. A positive imbalance makes Vzz more positive, but uneven p orbitals, which aren't counted, often outweigh it.", "The gradient at Ni1 and Ni2 is less sure than the known error says. In our repeats of gradients over 0.3 × 10²¹ V/m² that passed our other checks, our DFT code's and VASP's sizes differed by over a quarter at 17 of 48 sites of Ni and 12 of 44 of Ir, against 4% of all others.", "At Pd, a coarser mesh of k-points may change the gradient by up to a quarter, or by 0.04 × 10²¹ V/m² where it is small.", "Where the asymmetry is near 1, Vzz's sign and axis say little."]}, "run_times": {"this_property": ["Our DFT code, r²SCAN single point with electric field gradients, 2 runs (5 atoms, spin-polarised): 58 s (3,125 k-points) and 1.8 min (7,500 k-points) on 16 vCPUs (AMD EPYC).", "Our DFT code, r²SCAN single point (5 atoms, 1,620 k-points, spin-polarised): 75 s on 4 vCPUs (AMD EPYC).", "Together these used 50 vCPU-minutes."]}}